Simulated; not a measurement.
{"formula": "NaMgPdCl6", "space_group": "C2/c", "property": "Bader charges", "method": {"name": "r²SCAN, with Bader's analysis of the density", "program": "our DFT code", "known_error": "In our tests on over 100 crystals, our DFT code's and VASP's mean charges of an element differed by 0.01 e in the median, and by about 0.3 e at most, in perchlorates, where our DFT code's match a calculation with all the electrons."}, "notes": ["Sites are numbered by element in the order of the structure's list, and are given only where an element's atoms differ by 0.05 e or more.", "A Bader charge is not an oxidation state: in a salt it's usually smaller, and in an alloy it also counts how the atoms share the space.", "Our own script averages the atoms' charges, and gives any maximum of the density on a bond between two like atoms of a non-metal or metalloid to those atoms.", "The remaining notes are on the crystal's structure and ground state.", "r²SCAN can choose the wrong magnetic order, or give one to a crystal that really has none."], "caution": "The crystal's structure or ground state is in some doubt; see the notes after the results.", "structure": {"cell": {"a": 6.202, "b": 11.141, "c": 12.283, "beta": 91.21}, "sites": [["Na", "4a", 0, 0, 0], ["Mg", "4e", 0, 0.3449, 0.25], ["Pd", "4e", 0, 0.6724, 0.25], ["Cl", "8f", 0.1447, 0.4924, 0.6363], ["Cl", "8f", 0.1764, 0.1787, 0.6329], ["Cl", "8f", 0.1914, 0.1821, 0.1408]], "relaxed_in": "r²SCAN", "starting_structure": "a calculated one from the Alexandria database"}, "values": {"mean_charges_e": {"Na": 0.9, "Mg": 1.74, "Pd": 0.98, "Cl": -0.6}, "charges_of_unlike_sites_e": {"Cl1": -0.64, "Cl2": -0.63, "Cl3": -0.53}, "mean_basin_volumes_Å3": {"Na": 9.7, "Mg": 5.5, "Pd": 13.9, "Cl": 30.4}}, "ground_state": {"method": "r²SCAN", "program": "our DFT code", "energy_above_hull_meV_per_atom": 31, "magnetic_order": "ferromagnetic", "kind_of_order_is_decided_in_this_method": false}, "notes_on_the_results": {"notes": ["The remaining notes are on the crystal's structure and ground state.", "The crystal's relaxation began in space group P-31c with 18 atoms in the primitive cell, and didn't keep that symmetry.", "The magnetic order is undecided, since the lowest states are too close to rank with confidence.", "The gap depends on the order: in r²SCAN and on the same k-points, another state, with opposed spins and no net moment, has a gap that is 0.06 eV wider.", "Without a U, the gap in r²SCAN of a compound with moments on an open d shell can be several times too narrow."]}, "run_times": {"this_property": ["Our DFT code, r²SCAN single point with Bader charges (18 atoms, 108 k-points, spin-polarised): 40 s on 16 vCPUs (Intel Xeon)."]}}